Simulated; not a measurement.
{"formula": "Cu3InO6", "space_group": "Cmmm", "property": "vacancy", "of": {"defect": "O vacancy", "site": ["O", "8p", 0.1938, 0.1276, 0], "charge": 0}, "method": {"name": "r²SCAN supercell, relaxed in a fixed cell", "program": "dft", "known_error": "In 25 pure metals the vacancy's energy was 0.3 eV from the measured one on average and up to 1.1 eV off, and O's in twelve oxides 0.8 eV and up to 1.9; no alloy or metallic compound was checked, and of magnetic compounds only two oxides, whose O vacancies were 0.3 and 0.9 eV too high."}, "notes": ["It is in an antiferromagnetic supercell of 120 atoms that repeats every 11.5 Å.", "Only the neutral defect was calculated, though in a crystal with a gap a charged one may cost less.", "An element's sites are numbered in the order in which the structure lists them.", "The remaining notes are on the crystal's structure and ground state.", "r²SCAN can choose the wrong magnetic order, or give one to a crystal that really has none."], "caution": "Some of these results are doubtful; see the notes after them.", "values": {"formation_energy_with_its_atom_put_in_its_element_eV": 0.99, "the_same_with_no_atom_moved_eV": 1.87, "element_as": "O₂ molecules", "change_of_net_moment_muB": 0.0}, "structure": {"cell": {"a": 6.859, "b": 9.628, "c": 3.141}, "sites": [["Cu", "2a", 0, 0, 0], ["Cu", "4f", 0.25, 0.25, 0.5], ["In", "2b", 0.5, 0, 0], ["O", "4j", 0, 0.3475, 0.5], ["O", "8p", 0.1938, 0.1276, 0]], "relaxed_in": "r²SCAN", "starting_structure": "a calculated one from the Alexandria database"}, "ground_state": {"method": "r²SCAN", "program": "dft", "energy_above_hull_meV_per_atom": 40, "magnetic_order": "antiferromagnetic"}, "notes_on_the_results": {"notes": ["Of the sites that DFT relaxed, the cheapest is O2.", "Relaxing moves the nearest atoms: 3 Cu by 0.02 Å outwards on average.", "The crystal's gap in r²SCAN is 0.46 eV, and the vacancy leaves no level deep in it, and no free electrons or holes. Its filled levels lie in the valence band or near it, so any electrons that it frees lie that low, which doesn't rule out a deep donor.", "A learned potential (PET-OMat) gave DFT its first guesses, and found no other low minimum by pushing the atoms around this vacancy. Also relaxed: O1, 0.39 eV higher (its largest move is O's 0.19 Å).", "The crystal lies above a mixture that has elemental O, so O's chemical potential in it may be above the element's, which would raise the energy by as much.", "The remaining notes are on the crystal's structure and ground state.", "Without a U, the gap in r²SCAN of a compound with moments on an open d shell can be several times too narrow."]}, "run_times": {"this_property": ["The learned potential PET-OMat, relaxations of a supercell with a vacancy (119 atoms, 2 defect positions): 96 s on 16 vCPUs (AMD EPYC).", "r²SCAN relaxation in a fixed cell, 3 runs (8 k-points, spin-polarised): from 2.0 min (119 atoms, 5 steps) to 3.3 min (119 atoms, 6 steps) on 16 vCPUs (AMD EPYC), summing to 8.0 min.", "r²SCAN single point, 3 runs (spin-polarised): from 34 s (20 atoms, 48 k-points) to 3.5 min (119 atoms, 8 k-points) on 4 vCPUs, summing to 5.4 min.", "r²SCAN single point, 2 runs (119 atoms, spin-polarised): 2.3 min (8 k-points) and 6.5 min (36 k-points) on 16 vCPUs (AMD EPYC).", "Together these used 5.2 vCPU-hours.", "Its runs, timed or not, include those on the perfect crystal, but not any shared ones behind its element's energy."]}}